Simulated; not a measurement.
{"material": "amorphous Zn₆₀Sn₂₃In₁₇ oxide", "nominal_atomic_percent": {"In": 7.34, "O": 56.8, "Sn": 9.94, "Zn": 25.92}, "how_its_cells_were_made": "The learned potential PET-MAD-S 1.6 cooled 6 melts of about 101 atoms (starting temperature 3300 to 4000 K) at 74 to 88 K/ps, with its pressure corrected to DFT's, to 45% of their starting temperature, and then to 300 K in a few ps. VASP, in r²SCAN+rVV10 without spin, then relaxed each glass's atoms and volume at 0 K. Springs kept the hot anions from pairing. So fast a quench leaves more disorder than a real glass has, and the composition may really crystallise or unmix.", "cell": "Number 5 of 6. One cell's values scatter about the glass's.", "atoms_in_the_cell": {"In": 8, "O": 59, "Sn": 10, "Zn": 27}, "structure": {"method": "A learned potential's quench, last relaxed in r²SCAN+rVV10 by our DFT code.", "cubic_cell_side_angstrom": 10.844, "positions_angstrom": {"In": [[1.24, 2.14, 4.19], [0.28, 4.6, 9.49], [6.8, 4.09, 9.34], [6.19, 1.23, 7.23], [10.15, 9.78, 4.48], [2.78, 10.37, 5.21], [9.06, 1.83, 9.38], [4.38, 4.84, 3.71]], "O": [[9.56, 10.67, 9.72], [9.02, 9.13, 6.09], [1.91, 6.82, 5.9], [2.61, 7.67, 9.44], [6.54, 4.68, 3.4], [3.09, 9.12, 7.02], [5.6, 10.09, 2.71], [0.4, 0.49, 1.23], [4.4, 2.43, 3.58], [5.81, 8.35, 7.0], [8.66, 1.5, 0.85], [0.11, 2.6, 10.17], [4.94, 9.94, 9.84], [7.23, 0.52, 5.4], [8.78, 5.75, 5.12], [3.12, 6.33, 3.01], [1.78, 3.14, 2.3], [1.68, 10.59, 9.01], [7.15, 8.38, 4.31], [5.38, 1.69, 1.06], [2.92, 8.89, 1.29], [8.06, 8.1, 8.91], [4.33, 1.26, 8.27], [2.12, 4.21, 8.22], [7.13, 4.46, 0.53], [8.96, 3.88, 8.78], [10.73, 5.42, 7.46], [10.2, 1.12, 4.25], [0.6, 8.74, 3.26], [5.69, 3.04, 6.2], [2.34, 0.52, 3.4], [5.82, 7.26, 2.23], [3.3, 4.24, 5.46], [5.37, 6.2, 5.16], [8.46, 6.9, 2.39], [9.87, 0.87, 7.47], [4.7, 4.19, 9.26], [2.02, 5.14, 10.68], [10.5, 8.62, 0.45], [3.58, 8.57, 4.46], [6.91, 2.02, 9.18], [7.64, 9.41, 0.52], [7.18, 2.07, 3.23], [7.03, 5.43, 7.67], [0.83, 9.9, 5.95], [4.07, 6.16, 7.52], [9.61, 3.66, 2.39], [8.85, 10.01, 2.76], [5.17, 6.79, 10.16], [0.46, 5.99, 2.82], [8.46, 3.17, 5.97], [3.01, 1.91, 10.69], [4.25, 4.45, 1.58], [10.73, 8.36, 8.44], [4.66, 0.47, 5.53], [9.97, 5.81, 10.75], [7.33, 10.47, 7.99], [0.46, 3.88, 5.11], [2.08, 1.56, 6.09]], "Sn": [[9.24, 9.68, 7.97], [3.45, 5.82, 9.42], [7.18, 6.44, 4.04], [4.17, 7.63, 6.13], [1.62, 4.88, 6.38], [3.66, 2.54, 1.64], [5.76, 0.81, 3.87], [8.88, 4.82, 6.94], [9.45, 10.39, 0.84], [7.15, 8.85, 2.35]], "Zn": [[5.21, 4.81, 6.74], [6.79, 9.54, 9.63], [5.12, 1.03, 10.16], [0.95, 0.54, 7.33], [10.15, 4.87, 3.87], [7.06, 9.4, 5.99], [0.1, 2.71, 1.28], [1.68, 7.24, 3.95], [6.38, 7.17, 8.42], [1.23, 8.28, 7.07], [3.35, 2.81, 8.92], [7.05, 3.37, 4.71], [2.0, 5.32, 1.74], [7.02, 2.65, 1.32], [8.81, 5.17, 1.31], [1.68, 10.06, 2.13], [1.33, 1.01, 10.39], [4.01, 8.46, 10.66], [5.65, 5.73, 0.98], [9.02, 1.36, 5.82], [9.52, 7.42, 9.92], [9.04, 1.75, 2.85], [4.07, 8.12, 2.64], [10.4, 7.48, 2.02], [1.15, 8.82, 9.96], [3.58, 10.26, 8.45], [3.84, 2.35, 5.74]]}}, "density": {"method": "The volume that VASP's r²SCAN+rVV10 gave after the learned potential's quench.", "known_error": "It was 4% from the measured density (root mean square) in 45 oxide glasses and dense films.", "g_per_cm3": 6.27}, "thermal_conductivity": {"method": "Calculated by the harmonic theory of Allen and Feldman, in r²SCAN+rVV10 without spin, by our plane-wave PAW DFT code. That relaxed the cell's atoms again at its volume, to 0.003 eV/Å, and found its force constants by perturbation theory, at 500 eV and Γ. They were interpolated to 4×4×4 wavevectors, with the long-ranged forces of the Born charges. A mode's diffusivity sums its couplings to the others by the heat flux, and we gave that sum's delta function a Gaussian's standard deviation of 0.93 meV, which is four spacings of the lower half of the modes. The modes have Bose–Einstein statistics, and the structure is frozen at every temperature. Anharmonicity, the long free paths of sound waves, any electrons' heat and a film's interfaces are left out.", "known_error": "It usually reads low, and it failed its check on films. For about 55 bulk oxide glasses at room temperature, it gave a median 0.8 of the measured value, and 0.65 to 1.1 for eight in ten. About a quarter of those were measured as diffusivities, which we multiplied by our own heat capacities. For 19 oxide and nitride films the median was 0.8 too, but that range was 0.5 to 1.6, and it predicted the changes between one laboratory's films no better than assuming none. In–Zn and In–Ga–Zn oxides read 0.45 to 0.75, and no oxide of Hf or Zr could be checked. Other temperatures are nearly unchecked, and the cold values can be much lower still, as Si₃N₄'s was at 100 K.", "at_300_k_w_per_m_k": 0.821, "along_x_y_and_z_at_300_k_w_per_m_k": [0.861, 0.794, 0.807], "by_temperature_w_per_m_k": {"100 K": 0.473, "150 K": 0.614, "200 K": 0.71, "250 K": 0.775, "300 K": 0.821, "400 K": 0.875, "500 K": 0.904, "600 K": 0.921}}, "dielectric_response": {"method": "Perturbation theory in r²SCAN+rVV10 by our DFT code, on a shifted 2×2×2 mesh, with the ions' part from the harmonic modes at Γ. One soft mode can dominate that part in a cell.", "known_error": "These weren't themselves checked against measurements. In 356 oxide cells both constants were a median 2% above those of a method in VASP, whose static constant erred by about 25% against measured oxides. That one was 1.6 to 1.8 times too high for five of nine films with much La or Zr, and only 0.4 to 0.6 of the four highest measured constants, those of Nb₂O₅, SrTa₂O₆, LaLuO₃ and a bismuth borate.", "electronic_dielectric_constant": 4.41, "static_dielectric_constant": 16.2, "mean_born_charges_e": {"In": 3.23, "O": -2.1, "Sn": 3.94, "Zn": 2.17}}, "run_times": ["r²SCAN+rVV10 relaxation, perturbation theory with a field and Allen–Feldman sums in our DFT code (104 atoms): 780 s on 16 vCPUs (AMD EPYC)."]}